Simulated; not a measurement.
{"formula": "Pb2Sn3Se6", "space_group": "C2/m", "property": "Mössbauer parameters", "of": {"nucleus": "119Sn"}, "method": {"name": "r²SCAN+rVV10", "program": "dft", "known_error": "In our tests its isomer shifts missed 27 measured ones by 0.12 mm/s on average, and its splittings were typically a quarter off, and too large for tin(II)."}, "notes": ["The parameters are for atoms at rest. Velocities are for the γ ray of 23.87 keV. The splitting has the sign of eQVzz, for the excited level's tabulated quadrupole moment Q of −132 mb (Stone, IAEA, INDC(NDS)-0833, 2021). A site's number counts its element's sites in the structure's order.", "The isomer shift is against CaSnO₃ or SnO₂, from the density at the nucleus by a straight line that is fitted to the measured shifts of 27 sites. How well it ranks similar crystals hasn't been tested.", "Spin–orbit coupling is left out, which can move the gradients at and beside Pb and Sn. In our tests it moved some heavy elements' by next to nothing, and Bi's in Bi₂Se₃ by over half.", "Where the asymmetry is near 1, the signs and Vzz's axis say little."], "caution": "The crystal's structure or ground state is in some doubt; see the notes after the results.", "structure": {"cell": {"a": 7.392, "b": 12.158, "c": 7.453, "beta": 107.66}, "sites": [["Pb", "4g", 0, 0.1684, 0], ["Sn", "2c", 0, 0, 0.5], ["Sn", "4h", 0, 0.3302, 0.5], ["Se", "4i", 0.2171, 0, 0.2531], ["Se", "8j", 0.2254, 0.1587, 0.7213]], "relaxed_in": "r²SCAN+rVV10", "starting_structure": "a calculated one from the Alexandria database"}, "values": {"sites": {"Sn1": {"isomer_shift_mm_per_s": 1.72, "quadrupole_splitting_mm_per_s": 0.05, "Vzz_1e21_V_per_m2": -0.53, "asymmetry": 0.9, "Vzz_axis": "along b"}, "Sn2": {"isomer_shift_mm_per_s": 3.64, "quadrupole_splitting_mm_per_s": 0.35, "Vzz_1e21_V_per_m2": -3.81, "asymmetry": 0.86, "Vzz_axis": "along b"}}, "mean_isomer_shift_mm_per_s": 3.0}, "ground_state": {"method": "r²SCAN+rVV10", "program": "dft", "energy_above_hull_meV_per_atom": 68, "magnetic_order": "none"}, "notes_on_the_results": {"notes": ["By Löwdin's projections, Sn1's valence shell holds 1.36 s and 2.00 p electrons, of which the p orbital along the axis of Vzz holds 0.67 electrons, and the two across it 0.67 each on average; Sn2's valence shell holds 1.87 s and 1.75 p electrons, of which the p orbital along the axis of Vzz holds 0.60 electrons, and the two across it 0.57 each on average. These counts move charge from anions to cations, so they compare only between sites with like neighbours, and to about 0.03 electron. In our tests an imbalance of under 0.2 electron followed the gradient poorly. In a few test crystals an s electron was worth about +3.6 mm/s of shift, and a p electron −0.4.", "The remaining notes are on the crystal's structure and ground state.", "The ground state's bands, in r²SCAN+rVV10, touch or overlap only slightly, and that functional can close a real gap."]}, "run_times": {"this_property": ["r²SCAN+rVV10 single point with electric field gradients, 2 runs (11 atoms): 15 s (648 k-points) and 23 s (288 k-points) on 16 vCPUs.", "r²SCAN+rVV10 single point (11 atoms, 288 k-points): 43 s on 16 vCPUs (Intel Xeon).", "Together these used 22 vCPU-minutes."]}}